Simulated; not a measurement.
{"formula": "Au", "space_group": "Fm-3m", "property": "relaxed structure and ground state", "method": {"name": "PBE", "program": "dft", "in_general": "The crystal is relaxed with density functional theory in a plane-wave PAW code, using PBE, a GGA functional, with spin. DFT starts from a learned potential's guess (PET-MAD or PET-OMat) where that lies near the starting structure, and from the starting structure too where the guess goes far. A few collinear magnetic orders are tried wherever a moment survives, and the relaxation keeps the starting symmetry unless such an order lowers it. All this is at 0 K, for perfectly ordered crystals, without zero-point energy, spin–orbit coupling, a Hubbard U or long-range dispersion forces."}, "structure": {"cell": {"a": 4.157}, "sites": [["Au", "4a", 0, 0, 0]], "relaxed_in": "PBE", "starting_structure": "a measured one from the Crystallography Open Database", "before_relaxation": {"space_group": "Fm-3m", "cell": {"a": 4.072}, "sites": [["Au", "4a", 0, 0, 0]]}}, "values": {"volume_Å3_per_atom": 17.96, "density_g_per_cm3": 18.21, "formation_energy_eV_per_atom": 0.0, "band_gap_eV": 0.0, "magnetic_order": "none"}, "measured": ["Measured at 293 K: a = 4.072 Å (Suh et al., Journal of Materials Science, 1988; COD 9013035). The relaxed volume is 6.4% larger."], "notes_on_the_results": {"notes": ["Relaxed Au: space group Fm-3m, 1 atom in the primitive cell, 17.96 Å³ per atom, 18.21 g/cm³", "Neighbours: Au has 12 Au at 2.94 Å [cuboctahedron].", "Formation energy: 0.000 eV per atom, from fcc Au (space group Fm-3m).", "Magnetism: no moments. No lower state came from starting with parallel spins.", "Band gap (PBE): none, so it is a metal. The density of states at the Fermi level, averaged over about 0.1 eV, is 0.29 per eV per atom."]}, "run_times": {"this_calculation": ["PBE single point, 3 runs (1 atom): from 1 s (14×14×14 k-mesh, light settings) to 2 s (14×14×14 k-mesh, spin-polarised, light settings) on 4 vCPUs, summing to 5 s.", "PBE relaxation, 2 runs (1 atom, 4 steps): 5 s (17×17×17 k-mesh) and 8 s (11,664 k-points) on 4 vCPUs (Intel Xeon).", "PBE single point with band energies (1 atom, 13×13×13 k-mesh, bands at 332 k-points): 2 s on 4 vCPUs (Intel Xeon).", "Together these used 80 vCPU-seconds."]}}